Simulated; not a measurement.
{"material": "amorphous Si₆₄B₁₈Mg₁₈ oxide", "family": "silicate glasses and oxynitrides", "design": {"base": "Si", "second": "B", "second_percent": 18, "third": "Mg", "third_percent": 18, "fourth": null, "fourth_percent": 0, "nitrogen": 0}, "nominal_atomic_percent": {"B": 6.59, "Mg": 6.59, "O": 63.37, "Si": 23.44}, "method": "One cell of this glass, which learned potentials quenched from the melt and DFT then relaxed. One cell's values scatter about the glass's. Springs kept the hot anions from pairing. So fast a quench leaves more disorder than a real glass has, and the composition may really crystallise or unmix. VASP then calculated the cells in r²SCAN+rVV10 at one k-point, without spin. A cell counts as relaxed if no force is over 0.15 eV/Å. A learned potential proposes how the ions follow a strain or a field, and directions in which it slides are pinned. That can leave one cell's modulus a fifth too high. The moduli are Voigt's averages, an upper bound. Neighbours are counted within 1.32 times the cation's usual distance to its three nearest anions, and their means are over the cations. The mean bond length averages each kind of bond's median. The formation energy is from the elements' crystals and molecules, whose runs had their own cutoff and k-meshes, with no correction. The electrons' responses are plain r²SCAN's. The spectrum is of independent electrons on a finer mesh, with the empty bands raised by HSE06's shift. Tauc's line is fitted where α is 30,000 to 200,000 per cm, and no gap is given where it ends well below the cells' lowest transitions. The index is at 633 nm, from ε∞ in a finite field, with that spectrum's dispersion.", "check_against_measurements": {"summary": "Against measurements on dense films and bulk glasses of oxides and oxynitrides, this method's mean error, and its root-mean-square error in a change, were: density 1% low and 5% (45 cases); Young's modulus 18% low and 21% (29 cases); index 1% high and 3% (34 cases); dielectric constant κ 3% low and 37% (76 cases); Tauc gap 13% low and 23% (31 cases, and 1 with no value). Over amorphous materials of all sorts, they were 1% high and 2% for 50 bond lengths, and 1% high and 13% for 53 coordination numbers. No formation energy or thermal conductivity was compared.", "properties": {"density": {"bar": "met", "least_change_taken_as_resolved": "12%"}, "Young's modulus": {"bar": "missed, with an error in a change of 21% (23% among films), against a bar of 11% and 64% for predicting no change", "least_change_taken_as_resolved": "26%"}, "refractive index": {"bar": "missed, with an error in a change of 4.1% among films, against a bar of 3.5% and 19% for predicting no change", "least_change_taken_as_resolved": "7%"}, "dielectric constant κ": {"bar": "missed, with an error in a change of 37% (45% among films), against a bar of 15% and 90% for predicting no change", "least_change_taken_as_resolved": "57%"}, "Tauc gap": {"bar": "missed, with an error in a change of 23%, against a bar of 9% and 39% for predicting no change", "least_change_taken_as_resolved": "26%"}, "mean bond length": {"bar": "missed, with an error in a change of 2.7% among films, against a bar of 2% and 22% for predicting no change", "least_change_taken_as_resolved": "4%"}, "mean coordination number": {"bar": "missed, with an error in a change of 13% (15% among films), against a bar of 10% and 69% for predicting no change", "least_change_taken_as_resolved": "17%"}}}, "atoms_in_the_cell": {"B": 6, "Mg": 6, "O": 61, "Si": 23}, "density_g_per_cm3": 2.345, "youngs_modulus_gpa": 70.178, "mean_coordination": 3.857, "mean_bond_length_angstrom": 1.654, "formation_energy_ev_per_atom": -2.893, "static_dielectric_constant": 4.758, "refractive_index": 1.508, "tauc_gap_ev": 6.748, "bulk_modulus_gpa": 50.976, "shear_modulus_gpa": 27.617, "electronic_dielectric_constant": 2.249, "hse06_gap_between_levels_at_gamma_ev": 5.562, "failures": [], "structure_from_the_learned_potential": {"cubic_cell_side_angstrom": 10.914, "positions_angstrom": {"B": [[5.353, 8.087, 1.398], [7.746, 9.361, 6.56], [9.449, 9.924, 4.709], [10.266, 1.726, 7.969], [2.525, 4.465, 2.053], [5.18, 10.077, 3.963]], "Mg": [[1.857, 6.273, 10.786], [8.303, 8.32, 8.999], [7.866, 1.023, 6.574], [5.112, 7.476, 9.699], [2.528, 9.114, 0.094], [4.924, 4.742, 0.644]], "O": [[2.097, 0.058, 5.076], [1.069, 1.952, 0.434], [2.882, 4.893, 8.071], [2.736, 7.591, 3.733], [7.553, 2.507, 1.38], [3.052, 1.46, 7.152], [2.952, 1.675, 9.62], [8.618, 4.165, 3.292], [3.359, 4.513, 3.147], [5.824, 0.503, 1.078], [0.398, 5.49, 7.28], [9.117, 6.375, 4.537], [4.594, 3.932, 5.361], [4.839, 5.546, 9.749], [5.098, 0.495, 8.579], [1.175, 1.233, 2.916], [2.449, 2.601, 4.84], [6.226, 8.924, 9.104], [4.917, 8.981, 4.728], [8.962, 1.548, 7.945], [8.011, 8.209, 7.08], [9.237, 8.901, 3.851], [4.227, 10.361, 2.984], [2.216, 5.114, 5.46], [9.981, 2.442, 2.034], [0.252, 0.705, 8.244], [5.136, 7.549, 2.595], [4.792, 6.456, 4.953], [4.578, 1.045, 5.186], [4.543, 9.068, 0.803], [9.315, 4.254, 6.019], [5.414, 5.455, 7.288], [6.346, 10.769, 3.994], [1.902, 7.747, 1.21], [10.886, 2.948, 7.707], [1.308, 3.836, 2.211], [9.204, 4.469, 0.591], [6.33, 7.66, 0.557], [0.147, 7.172, 3.048], [1.412, 9.315, 7.976], [1.229, 9.57, 2.96], [9.235, 4.778, 8.722], [6.99, 5.057, 5.162], [0.103, 5.989, 10.269], [6.69, 5.256, 1.298], [9.911, 9.343, 9.214], [3.047, 7.863, 9.54], [2.465, 7.194, 6.984], [8.537, 7.15, 2.049], [4.969, 2.883, 0.574], [4.112, 9.194, 7.583], [8.357, 6.612, 10.383], [2.945, 5.06, 0.923], [7.073, 2.093, 5.28], [1.275, 10.448, 10.228], [3.085, 0.133, 0.779], [4.774, 3.126, 8.42], [8.601, 10.167, 5.762], [6.65, 10.23, 6.905], [10.452, 10.83, 4.554], [5.566, 2.233, 3.052]], "Si": [[3.039, 1.281, 5.562], [9.567, 5.403, 10.199], [0.645, 2.392, 1.937], [5.993, 2.122, 1.477], [8.754, 3.479, 1.819], [9.479, 7.382, 3.354], [2.733, 8.413, 7.995], [1.956, 5.653, 6.956], [0.296, 10.136, 8.854], [1.502, 7.991, 2.742], [4.504, 10.621, 1.429], [10.143, 4.353, 7.423], [2.053, 0.923, 10.668], [5.513, 9.919, 8.061], [4.014, 1.7, 8.419], [8.528, 4.882, 4.746], [3.127, 4.044, 4.679], [5.52, 5.222, 5.689], [4.315, 7.645, 4.028], [7.536, 6.523, 0.938], [4.48, 4.721, 8.407], [1.01, 10.876, 3.877], [5.965, 1.439, 4.397]]}}, "structure_relaxed_by_dft": {"cubic_cell_side_angstrom": 10.908, "positions_angstrom": {"B": [[5.343, 8.081, 1.399], [7.743, 9.35, 6.56], [9.446, 9.913, 4.708], [10.263, 1.751, 7.972], [2.528, 4.461, 2.053], [5.178, 10.07, 3.965]], "Mg": [[1.875, 6.267, 10.765], [8.289, 8.307, 9.0], [7.866, 1.016, 6.582], [5.102, 7.479, 9.695], [2.524, 9.111, 0.097], [4.92, 4.736, 0.653]], "O": [[2.117, 0.042, 5.063], [1.051, 1.949, 0.434], [2.874, 4.911, 8.076], [2.727, 7.567, 3.742], [7.541, 2.509, 1.349], [3.062, 1.45, 7.144], [2.934, 1.67, 9.614], [8.594, 4.157, 3.289], [3.364, 4.514, 3.149], [5.82, 0.496, 1.066], [0.392, 5.515, 7.27], [9.116, 6.362, 4.529], [4.603, 3.925, 5.369], [4.826, 5.554, 9.763], [5.09, 0.499, 8.596], [1.174, 1.226, 2.911], [2.465, 2.589, 4.827], [6.226, 8.927, 9.109], [4.903, 8.977, 4.733], [8.952, 1.598, 7.943], [7.996, 8.192, 7.077], [9.223, 8.886, 3.858], [4.226, 10.357, 2.98], [2.219, 5.101, 5.462], [9.968, 2.445, 2.041], [0.244, 0.716, 8.239], [5.118, 7.546, 2.594], [4.792, 6.448, 4.957], [4.593, 1.035, 5.178], [4.536, 9.063, 0.794], [9.329, 4.241, 6.009], [5.403, 5.466, 7.297], [6.355, 10.753, 3.986], [1.922, 7.727, 1.206], [10.9, 2.968, 7.719], [1.313, 3.826, 2.213], [9.198, 4.468, 0.588], [6.323, 7.649, 0.557], [0.146, 7.164, 3.037], [1.415, 9.331, 7.957], [1.244, 9.558, 2.946], [9.227, 4.788, 8.713], [6.996, 5.05, 5.186], [0.109, 5.989, 10.27], [6.683, 5.247, 1.305], [9.896, 9.334, 9.185], [3.04, 7.867, 9.526], [2.466, 7.204, 6.963], [8.528, 7.148, 2.046], [4.94, 2.877, 0.577], [4.114, 9.2, 7.573], [8.352, 6.61, 10.377], [2.947, 5.058, 0.92], [7.095, 2.083, 5.269], [1.262, 10.436, 10.22], [3.074, 0.129, 0.775], [4.762, 3.133, 8.423], [8.604, 10.16, 5.771], [6.649, 10.233, 6.911], [10.46, 10.809, 4.552], [5.572, 2.222, 3.044]], "Si": [[3.053, 1.27, 5.553], [9.564, 5.405, 10.194], [0.638, 2.389, 1.94], [5.983, 2.116, 1.464], [8.738, 3.476, 1.813], [9.474, 7.375, 3.35], [2.732, 8.42, 7.98], [1.953, 5.662, 6.947], [0.29, 10.137, 8.839], [1.509, 7.974, 2.737], [4.496, 10.616, 1.425], [10.143, 4.366, 7.418], [2.037, 0.921, 10.663], [5.511, 9.924, 8.064], [4.005, 1.705, 8.422], [8.525, 4.871, 4.746], [3.138, 4.037, 4.679], [5.522, 5.221, 5.698], [4.308, 7.636, 4.033], [7.53, 6.516, 0.938], [4.471, 4.729, 8.417], [1.022, 10.859, 3.87], [5.982, 1.429, 4.389]]}}, "run_times": ["melt and quench on the learned potential PET-MAD-S 1.6 (with VASP's single points, to correct its pressure), 6 runs (96 to 101 atoms): 6,143 to 8,176 s each on 4 vCPUs (AMD EPYC).", "r²SCAN+rVV10 relaxation in VASP, 6 runs (96 to 101 atoms): 278 to 1,565 s each on 16 vCPUs (AMD EPYC).", "r²SCAN response to a field in VASP, 4 runs (96 to 101 atoms): 1,213 to 2,446 s each on 16 vCPUs (AMD EPYC).", "r²SCAN+rVV10 force constants in VASP, 4 runs (96 to 101 atoms): 488 to 640 s each on 16 vCPUs (AMD EPYC).", "r²SCAN+rVV10 elastic constants in VASP, with no result: 855 s on 16 vCPUs (Intel Xeon).", "HSE06 levels in VASP, 4 runs (96 to 101 atoms): 132 to 167 s each on 16 vCPUs (AMD EPYC).", "r²SCAN optical spectrum in VASP, 4 runs (96 to 101 atoms): 522 to 579 s each on 16 vCPUs (AMD EPYC).", "r²SCAN response to a field in VASP (again, by damped steps, as the Born charges had missed their sum rule), 2 runs (96 to 101 atoms): 2,267 to 4,014 s each on 16 vCPUs (AMD EPYC).", "r²SCAN+rVV10 elastic constants in VASP, 5 runs (96 to 101 atoms): 710 to 1,449 s each on 16 vCPUs (AMD EPYC, Intel Xeon)."]}